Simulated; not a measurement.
{"formula": "Hf2S", "space_group": "P6_3/mmc", "property": "core-level shift in X-ray photoemission", "of": {"line": "Hf 4f", "reference": "hafnium, in space group 194"}, "method": {"name": "r²SCAN without spin–orbit coupling, with a core electron lifted to the Fermi level on one atom in a supercell of 54 atoms, and the valence electrons relaxed (ΔSCF). Our own script subtracts the reference crystal's result", "program": "VASP 6.6.1", "known_error": "In our tests on 43 lines of metals it missed the measured shifts by 0.3 eV on average, and Pd's and Pt's in intermetallics were about 0.6 too high."}, "notes": ["A positive shift is a higher binding energy than the reference's. The initial-state part is from the level's depth in the ground state, and the screening part is positive where the hole is screened less well than in the reference. Satellites, vibrations and surfaces are left out.", "The level's depth is from the crystal's own cell, and the screening part from two runs of the supercell with the same settings, with the hole and without. There the hole's atom is a species of its own, and the others may have softer PAW files.", "The reference was calculated at its measured structure."], "structure": {"cell": {"a": 3.381, "c": 11.74}, "sites": [["Hf", "4f", "1/3", "2/3", 0.1005], ["S", "2b", 0, 0, 0.25]], "relaxed_in": "r²SCAN", "starting_structure": "a calculated one from the Materials Project"}, "values": {"binding_energy_from_the_fermi_level_eV": 14.74, "binding_energy_shift_eV": 0.54, "initial_state_part_eV": 0.53, "screening_part_eV": 0.01, "counted_from": "the Fermi level", "reference_counted_from": "the Fermi level"}, "ground_state": {"method": "r²SCAN", "program": "our DFT code", "energy_above_hull_meV_per_atom": 0, "magnetic_order": "none"}, "run_times": {"this_property": ["VASP, r²SCAN ground state with its core levels, 2 runs: 29 s (2 atoms, 5,733 k-points) and 30 s (6 atoms, 1,125 k-points) on 16 vCPUs (AMD EPYC).", "VASP, r²SCAN ΔSCF core-level binding energy from a ground state and a core-hole run, 2 runs: 8.0 min (36 atoms, 48 k-points) and 18 min (54 atoms, 3×3×3 k-mesh) on 16 vCPUs (AMD EPYC).", "Together these used 7.2 vCPU-hours.", "Its runs, timed or not, include those on its reference."]}}